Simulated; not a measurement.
{"formula": "Rb3USn2S6", "space_group": "C2/m", "property": "band gap", "method": {"name": "HSE06, without phonons or spin–orbit coupling", "program": "dft", "known_error": "We have no test on such magnets, and in our tests on four magnetic dioxides of actinides HSE06 missed the measured gap by 0.3 eV on average."}, "notes": ["Whether the gap is direct is judged in the zone of the magnetic cell, which is twice as large as the crystal's primitive cell and folds its bands.", "Spin–orbit coupling, which is left out, splits a partly filled f shell, and may change this gap markedly.", "The remaining notes are on the crystal's structure and ground state.", "A partly filled 5f shell has several states in r²SCAN, and a calculation can end in one that is up to 0.1 eV per atom above the lowest, with another gap and another ranking of the magnetic orders.", "The ground state's moments on uranium are the spins alone, without the orbital moments that spin–orbit coupling brings. The real moments on uranium, and their order, may be quite different, or they may vanish.", "r²SCAN puts the filled 5f levels of uranium too high and the empty ones too low, so the real gap may be much wider than r²SCAN's.", "r²SCAN+rVV10 can choose the wrong magnetic order, or give one to a crystal that really has none."], "structure": {"cell": {"a": 7.264, "b": 12.543, "c": 7.78, "beta": 107.93}, "sites": [["Rb", "2a", 0, 0, 0], ["Rb", "4g", 0, 0.3232, 0], ["U", "2d", 0, 0.5, 0.5], ["Sn", "4h", 0, 0.1653, 0.5], ["S", "4i", 0.2593, 0, 0.6965], ["S", "8j", 0.2176, 0.3462, 0.6922]], "relaxed_in": "r²SCAN+rVV10", "starting_structure": "a calculated one from the Alexandria database"}, "values": {"band_gap_eV": 1.69, "gap_type": "indirect, but nearly direct", "least_direct_gap_eV": 1.71, "band_gap_with_spin_orbit_eV": null}, "ground_state": {"method": "r²SCAN+rVV10", "program": "dft", "energy_above_hull_meV_per_atom": 5, "band_gap_eV": 1.07, "band_gap_with_spin_orbit_eV": 0.92, "magnetic_order": "antiferromagnetic"}, "notes_on_the_results": {"notes": ["HSE06 with spin–orbit coupling isn't set up here for magnets. The change that the coupling makes in r²SCAN+rVV10 would leave a gap of 1.54 eV, but what it does to this partly filled shell there needn't hold in HSE06."]}, "run_times": {"this_property": ["HSE06 single point with band energies, 2 runs (24 atoms, 18 k-points, bands at 7 k-points, spin-polarised): 21 to 24 min each on 32 vCPUs (Intel Xeon).", "PBEsol+U single point, 2 runs (24 atoms, 4 k-points, spin-polarised): 24 to 45 s each on 4 vCPUs (Intel Xeon).", "PBEsol+U single point (24 atoms, 4 k-points, spin-polarised): 75 s on 16 vCPUs (AMD EPYC).", "PBEsol+U search for the lowest filling of the orbitals (24 atoms, 4 k-points, spin-polarised, light settings): 7.2 min on 4 vCPUs (Intel Xeon).", "Together these used 24 vCPU-hours."]}}